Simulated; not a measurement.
{"formula": "K2CdZr(C2O4)4·8H2O", "space_group": "I-4", "property": "Bader charges", "method": {"name": "r²SCAN+rVV10, with Bader's analysis of the density", "program": "our DFT code", "known_error": "In our tests on over 100 crystals, our DFT code's and VASP's mean charges of an element differed by 0.01 e in the median, and by about 0.3 e at most, in perchlorates, where our DFT code's match a calculation with all the electrons."}, "notes": ["A Bader charge is not an oxidation state: in a salt it's usually smaller, and in an alloy it also counts how the atoms share the space.", "Our own script averages the atoms' charges, and gives any maximum of the density on a bond between two like atoms of a non-metal or metalloid to those atoms.", "The remaining notes are on the crystal's structure and ground state.", "The gap in r²SCAN+rVV10 is typically 20 to 30% too narrow, by our tests."], "structure": {"cell": {"a": 11.188, "c": 8.689}, "sites": [["K", "2a", 0, 0, 0], ["K", "2c", 0, 0.5, 0.25], ["Cd", "2b", 0, 0, 0.5], ["Zr", "2d", 0, 0.5, 0.75], ["H", "8g", 0.0894, 0.2428, 0.261], ["H", "8g", 0.0921, 0.7401, 0.9906], ["H", "8g", 0.1698, 0.7487, 0.1388], ["H", "8g", 0.1679, 0.2511, 0.1126], ["C", "8g", -0.0002, 0.2759, 0.5464], ["C", "8g", 0.0077, 0.771, 0.7117], ["O", "8g", 0, 0.2039, 0.4379], ["O", "8g", 0.0057, 0.3886, 0.5366], ["O", "8g", 0.005, 0.6883, 0.8142], ["O", "8g", 0.0164, 0.8787, 0.7349], ["O", "8g", 0.1456, 0.2939, 0.2067], ["O", "8g", 0.1491, 0.7911, 0.0436]], "relaxed_in": "r²SCAN+rVV10", "starting_structure": "a calculated one from the Materials Project"}, "values": {"mean_charges_e": {"K": 0.89, "Cd": 1.45, "Zr": 2.74, "H": 0.62, "C": 1.75, "O": -1.25}, "mean_basin_volumes_Å3": {"K": 19.3, "Cd": 13.6, "Zr": 9.8, "H": 2.0, "C": 5.4, "O": 16.9}}, "ground_state": {"method": "r²SCAN+rVV10", "program": "our DFT code", "energy_above_hull_meV_per_atom": 36, "magnetic_order": "none"}, "run_times": {"this_property": ["Our DFT code, r²SCAN+rVV10 single point with Bader charges (52 atoms, 96 k-points): 47 s on 16 vCPUs (AMD EPYC)."]}}